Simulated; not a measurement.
{"formula": "Ca2MgSi2O7", "space_group": "P-42_1m", "property": "the elastic constants, and the bulk, shear and Young's moduli", "method": {"name": "small strains, starting from the crystal as relaxed in LDA", "program": "our DFT code", "run_in": "LDA", "as_run": ["Our DFT code strained the relaxed crystal, in LDA."], "in_general": "The cell is strained slightly along each independent direction, its atoms are relaxed, and the elastic constants are read from the stresses, in the ground state's own method and magnetic order. The moduli are Hill's means for a dense polycrystal at 0 K. They say how a perfect crystal gives at first, and nothing of when it yields or breaks. Our DFT code, VASP or ABINIT gives the forces and stresses, and our own scripts fit the constants to them. Outside our DFT code they also relax the atoms, and they correct VASP's stress for its cutoff."}, "notes": ["Our DFT code strained the relaxed crystal, in LDA."], "structure": {"cell": {"a": 7.72, "c": 4.902}, "sites": [["Ca", "4e", 0.1673, 0.6673, 0.4954], ["Mg", "2a", 0, 0, 0], ["Si", "4e", 0.3583, 0.8583, 0.0694], ["O", "2c", 0, 0.5, 0.8101], ["O", "4e", 0.3583, 0.8583, 0.7435], ["O", "8f", 0.0822, 0.1829, 0.7764]], "relaxed_in": "LDA", "starting_structure": "a calculated one from the Materials Project"}, "values": {"bulk_modulus_in_GPa": 102, "shear_modulus_in_GPa": 39, "Young's_modulus_in_GPa": 104}, "notes_on_the_results": {"notes": ["Elastic constants in GPa (atoms relaxed under strains of about 1%, x along a and y in the plane of a and b): C₁₁ = 158, C₁₂ = 96.0, C₁₃ = 60.2, C₃₃ = 169, C₄₄ = 28.4, C₆₆ = 62.1.", "A polycrystal, by Hill's mean: bulk modulus 102 GPa, shear modulus 39.3 GPa, Young's modulus 104 GPa, Poisson's ratio 0.33."]}, "run_times": {"this_calculation": ["Our DFT code, LDA relaxation in a fixed cell for the elastic constants, 4 runs (24 atoms, 72 k-points): from 22 s (7 steps) to 42 s (8 steps) on 16 vCPUs (AMD EPYC), summing to 2.1 min.", "Our DFT code, LDA relaxation in a fixed cell for the elastic constants (24 atoms, 72 k-points, 4 steps): 52 s on 4 vCPUs (Intel Xeon).", "Together these used 38 vCPU-minutes."]}}